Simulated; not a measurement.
{"formula": "La2Ir2CuSi3", "space_group": "Amm2", "property": "plasma frequency and Fermi velocity", "method": {"name": "r²SCAN", "program": "The DFT code and BoltzTraP2 26.3.1", "known_error": "In our tests on 28 metals, its plasma frequencies missed the measured ones by 13% in the median and were mostly too high, most of all in the magnets Fe and FeSn, at 1.7 and 2.6 times the measured."}, "notes": ["BoltzTraP2 interpolated the bands from 1640 irreducible k-points. The sums over the Fermi surface are at 300 K, without spin–orbit coupling. The plasma frequency is Drude's, unscreened. All electrons are taken to have one mean free path λ, which isn't calculated. Correlations that make electrons heavier are left out."], "values": {"plasma_frequency_eV": 3.15, "rms_fermi_velocity_1e5_m_per_s": 3.89, "resistivity_times_mean_free_path_1e-16_ohm_m2": 22.4, "lowest_plasma_frequency_eV": 2.36, "highest_plasma_frequency_eV": 3.96, "resistivity_times_mean_free_path_along_best_axis_1e-16_ohm_m2": 16.7, "resistivity_times_mean_free_path_along_worst_axis_1e-16_ohm_m2": 29.7}, "structure": {"cell": {"a": 4.13, "b": 4.176, "c": 17.437}, "sites": [["La", "2a", 0, 0, 0], ["La", "2b", 0.5, 0, 0.2078], ["Ir", "2a", 0, 0, 0.3531], ["Ir", "2b", 0.5, 0, 0.8538], ["Cu", "2a", 0, 0, 0.6382], ["Si", "2a", 0, 0, 0.7807], ["Si", "2b", 0.5, 0, 0.4254], ["Si", "2b", 0.5, 0, 0.5694]], "relaxed_in": "r²SCAN", "starting_structure": "a calculated one, made by putting other elements into a structure from the Materials Project or the Crystallography Open Database and relaxing it with the learned potential PET-OMat"}, "ground_state": {"method": "r²SCAN", "program": "dft", "energy_above_hull_meV_per_atom": 0, "magnetic_order": "none"}, "notes_on_the_results": {"notes": ["The plasma frequency is 3.96 eV along c, 2.91 along a and 2.36 along b, with a root mean square of 3.15. On their own k-mesh, these sums have 0.47 states per eV and atom at the Fermi level.", "The resistivity times λ is 16.7 × 10⁻¹⁶ Ω m² along c, 24.6 along a and 29.7 along b, with a harmonic mean of 22.4."]}, "run_times": {"this_property": ["r²SCAN single point with band energies (8 atoms, 320 k-points, bands at 102 k-points): 26 s on 4 vCPUs (AMD EPYC).", "r²SCAN single point with band energies, 6 runs (8 atoms, 320 k-points): from 17 s (bands at 238 k-points) to 46 s (bands at 1,640 k-points) on 16 vCPUs (AMD EPYC), summing to 2.4 min.", "BoltzTraP2, band interpolation and Boltzmann transport, 4 runs (8 atoms): from 3 s (4 bands, 102 irreducible k-points) to 17 s (5 bands, 1,640 irreducible k-points) on 4 vCPUs (AMD EPYC), summing to 27 s.", "Together these used 42 vCPU-minutes."]}}